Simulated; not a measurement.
{"formula": "CsRb2Au3P2", "space_group": "R-3m", "property": "orbital make-up of the electronic states", "method": {"name": "r²SCAN+rVV10, with Löwdin's projections of the states", "program": "our DFT code", "known_error": "In our tests on 61 crystals, our DFT code and VASP agreed within 0.05 eV on a centre and 1 point on a share nine times in ten, but another choice of orbitals often changes a share by 10 to 60% of itself, and typically moves a centre by 0.1 eV, or by 0.3 for an early metal's d and 0.7 for a metal's p."}, "notes": ["Our DFT code projects the states on free atoms' orbitals, made orthogonal by Löwdin's method, and our own script averages over energy, so counts and shares are approximate.", "A shell's centre is the mean energy of the middle 80% of its filled states, over all its element's atoms, and its marks are the means around their 10% and 90% points. Its count includes its share of the bonds, so a formally empty shell has one too.", "Energies are from the valence-band top, and states are counted down to −12 eV, or −17 for Cs 5p, Rb 4p and P 3p. A shell may have gaps between its marks, so its centre is a mean and needn't be a level. Weight in a distant band can pull a mark far out, and the centre too.", "The shares of the highest filled and the lowest empty state are means over any states that are degenerate with them. Those within 0.3 eV can differ, since a flatter band nearby can outweigh that state.", "The empty d shell of Cs isn't projected on, so the other atoms' shares take in part of that weight.", "These states are calculated without spin–orbit coupling, which would split Au 5d, Cs 5p and Rb 4p.", "The remaining notes are on the crystal's structure and ground state.", "The gap in r²SCAN+rVV10 is typically 20 to 30% too narrow, by our tests.", "With spin–orbit coupling a gap in r²SCAN+rVV10 is usually too narrow, so it needn't be nearer the real one than the gap without."], "caution": "Some of these results are doubtful; see the notes after them.", "values": {"filled_shells": {"Cs 5p": {"electrons_per_atom": 6.0, "centre_eV": -9.47, "lower_mark_eV": -9.6, "upper_mark_eV": -9.4}, "Rb 4p": {"electrons_per_atom": 6.0, "centre_eV": -11.83, "lower_mark_eV": -12.1, "upper_mark_eV": -11.4}, "Au 5d": {"electrons_per_atom": 9.7, "centre_eV": -3.74, "lower_mark_eV": -5.2, "upper_mark_eV": -2.3}, "P 3p": {"electrons_per_atom": 4.3, "centre_eV": -2.12, "lower_mark_eV": -5.4, "upper_mark_eV": -0.3}}, "shares_within_0.3_eV_of_the_valence_band_top_percent": {"P 3p": 73, "Au 5d": 19, "the rest": 8}, "shares_within_0.3_eV_of_the_conduction_band_bottom_percent": {"P 3p": 7, "Au 5d": 1, "the rest": 92}, "shares_of_the_highest_filled_state_percent": {"P 3p": 78, "Au 5d": 17, "the rest": 5}, "shares_of_the_lowest_empty_state_percent": {"P 3p": 14, "the rest": 86}}, "structure": {"cell": {"a": 6.293, "c": 20.195}, "sites": [["Cs", "3a", 0, 0, 0], ["Rb", "6c", 0, 0, 0.4122], ["Au", "9d", 0.5, 0, 0.5], ["P", "6c", 0, 0, 0.2442]], "relaxed_in": "r²SCAN+rVV10", "starting_structure": "a calculated one from the Open Quantum Materials Database"}, "ground_state": {"method": "r²SCAN+rVV10", "program": "our DFT code", "energy_above_hull_meV_per_atom": 0, "magnetic_order": "none"}, "notes_on_the_results": {"notes": ["The highest energy at which Cs 5p holds most of the states is −9.24 eV, and the next band begins 3.40 eV above that. The highest energy at which Rb 4p holds most of the states is −11.54 eV, and the next band begins 0.20 eV above that.", "The rest of the states lies in shells that aren't named, such as most elements' outer s, or in no orbital, as between the atoms. At the conduction-band bottom it is so large that the named shells are a poor description. Most metals' empty p shells aren't projected on, so their neighbours' counts and shares take in part of that weight."]}, "run_times": {"this_property": ["Our DFT code, r²SCAN+rVV10 single point with density of states (8 atoms, 5×5×5 k-mesh, 11×11×11 k-mesh for the density of states): 20 s on 16 vCPUs (Intel Xeon)."]}}